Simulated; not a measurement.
{"formula": "C10H4N4S4", "space_group": "P2_1/c", "property": "refractive index and optical absorption", "method": {"name": "r²SCAN+rVV10 by independent particles, moved to HSE06's gap, without excitons, local fields, phonons or spin–orbit coupling", "program": "dft", "known_error": "In our tests on three crystals of molecules or rare-gas atoms the refractive index was 6 to 9% too high, partly because their relaxed cells are denser than the measured ones."}, "notes": ["Local fields, which are strong in a molecule or a molecular ion, would lower the index most along its bonds, and can halve the birefringence.", "The onsets rest on HSE06's gap, which is too narrow in such crystals, and leave out excitons, which lower a real edge and so take back much of that error, or reverse it. In our two tests, that gap lay 0.3 and 0.4 eV above the measured edge of absorption.", "Coordinates of k are in the reciprocal axes of the conventional cell."], "caution": "The crystal's structure or ground state is in some doubt; see the notes after the results.", "values": {"refractive_index_at_long_wavelengths": 2.22, "electronic_permittivity": 4.93, "refractive_index_at_589_nm": 2.79, "refractive_index_at_589_nm_by_polarisation": {"at 34° from a": 2.23, "at 46° from c": 2.71, "along b": 3.31}, "birefringence_at_long_wavelengths": 0.331, "birefringence_at_589_nm": 1.077, "abbe_number": null, "onset_of_direct_absorption_at_1_per_μm_eV": 2.21, "onset_above_band_gap_eV": 0.0, "onset_of_direct_absorption_at_10_per_μm_eV": 2.33, "direct_absorption_at_589_nm_per_μm": 0, "efficiency_of_an_ideal_solar_cell_0.5_μm_thick_by_direct_absorption_percent": 17.7}, "structure": {"cell": {"a": 5.801, "b": 5.751, "c": 17.091, "beta": 101.99}, "sites": [["C", "4e", 0.0775, 0.1693, 0.3136], ["C", "4e", 0.292, 0.2058, 0.2936], ["C", "4e", 0.2982, 0.4976, 0.3774], ["C", "4e", 0.382, 0.6979, 0.4249], ["C", "4e", 0.3905, 0.5211, 0.0096], ["H", "4e", 0.049, 0.5331, 0.2067], ["H", "4e", 0.3656, 0.0989, 0.2526], ["N", "4e", 0.2634, 0.7003, 0.9733], ["N", "4e", 0.4153, 0.1082, 0.8295], ["S", "4e", 0.0277, 0.1262, 0.8804], ["S", "4e", 0.3419, 0.1825, 0.5783]], "relaxed_in": "r²SCAN+rVV10", "starting_structure": "a measured one from the Crystallography Open Database"}, "ground_state": {"method": "r²SCAN+rVV10", "program": "dft", "energy_above_hull_meV_per_atom": 258, "magnetic_order": "none"}, "notes_on_the_results": {"notes": ["Every transition is moved up by 0.54 eV, which makes the least direct gap 2.21 eV, as in HSE06. That is also its band gap.", "The transition across r²SCAN+rVV10's least direct gap, at the zone-boundary point k = (0.5, 0, 0), is weak: its Kane energy 2|p|²/m is 0.55 eV, as a mean over polarisations. The first transition at that point whose mean Kane energy is 1 eV or more lies 0.14 eV higher.", "Some polarisation reaches 1 per μm at 2.21 eV, and at 3.72 eV all of them do, a spread of 1.51 eV. The first polarisation lies at 43° from c and the last at 18° from a, 76° apart.", "Up to 9 eV, the mean ε₂, smoothed by 0.1 eV, has peaks of 7.5 at 2.5 eV, 1.5 at 4.1 eV, 1.8 at 4.7 eV and 4.4 at 6.4 eV.", "The mean index rises by 0.0734 from 656 to 486 nm, for an Abbe number of 24.5, which doesn't count, since the crystal absorbs at or near those wavelengths.", "Sunlight (AM1.5G) offers 10.5 mA/cm² above the band gap of 2.21 eV, of which a film 500 nm thick on a mirror, with no reflection at its front, absorbs 10.1. With only the radiative loss of a perfect absorber with that gap, a film's efficiency would be 17.7%.", "The remaining notes are on the crystal's structure and ground state.", "In our tests on crystals of molecules, so narrow a gap in r²SCAN+rVV10 was typically 25 to 40% narrower than HSE06's, which may itself be too narrow."]}, "run_times": {"this_property": ["HSE06 single point with band energies (44 atoms, 18 k-points, bands at 7 k-points): 36 s on 16 vCPUs (Intel Xeon).", "r²SCAN+rVV10 single point with independent-particle optics (44 atoms, 40 k-points, 20-point k-mesh for the optics, 211 bands, k·p interpolation between the k-points): 48 s on 16 vCPUs (Intel Xeon).", "r²SCAN+rVV10 single point with independent-particle optics (44 atoms, 40 k-points, 1 k-point for the optics, 61 empty bands): 17 s on 16 vCPUs (AMD EPYC).", "Together these used 27 vCPU-minutes."]}}